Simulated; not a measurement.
{"formula": "DyNi4P2", "space_group": "P4_2/mnm", "property": "electric field gradients and quadrupole couplings", "method": {"name": "r²SCAN", "program": "our DFT code", "known_error": "In our tests on 74 crystals, 83 quadrupole couplings of various elements lay typically 10% from the measured ones, and within 25% four times in five, though small ones can be far off."}, "notes": ["The gradients are for atoms at rest. Vzz is the tensor's principal value of largest size. A coupling is the size of eQVzz/h, for the isotope's tabulated quadrupole moment Q (Stone, IAEA, INDC(NDS)-0833, 2021).", "The gradient at Ni is less sure than the known error says. In our repeats of gradients over 0.3 × 10²¹ V/m² that passed our other checks, our DFT code's and VASP's sizes differed by over a quarter at 17 of 48 sites of Ni and 12 of 44 of Ir, against 4% of all others.", "In our tests on five metals of lanthanides with 4f in the core, each relaxed in both codes, our DFT code's and VASP's gradients at atoms other than the lanthanide and Pt differed by up to a quarter, and small ones and their asymmetries by more.", "Any hyperfine field from the 4f moments of Dy is left out.", "The remaining notes are on the crystal's structure and ground state.", "Dy is calculated as trivalent, with its 4f electrons held in the core, so their moment and levels are left out. Its PAW file is pslibrary's, regenerated with an added f projector that was set by agreement with VASP."], "caution": "Some of these results are doubtful; see the notes after them.", "structure": {"cell": {"a": 7.055, "c": 3.567}, "sites": [["Dy", "2a", 0, 0, 0], ["Ni", "8i", 0.1634, 0.5842, 0], ["P", "4f", 0.2793, 0.2793, 0]], "relaxed_in": "r²SCAN", "starting_structure": "a calculated one from the Materials Project"}, "values": {"sites": {"Dy": {"Vzz_1e21_V_per_m2": null}, "Ni": {"Vzz_1e21_V_per_m2": -1.59, "asymmetry": 0.22, "Vzz_axis": "at right angles to c", "isotope": "61Ni", "quadrupole_coupling_size_MHz": 6.23, "highest_NQR_line_MHz": 3.14}, "P": {"Vzz_1e21_V_per_m2": 2.54, "asymmetry": 0.74}}}, "ground_state": {"method": "r²SCAN", "program": "our DFT code", "energy_above_hull_meV_per_atom": 7, "magnetic_order_without_4f_moments": "none"}, "notes_on_the_results": {"notes": ["In 10²¹ V/m², Vzz comes out as −7.22 (asymmetry 0.13) at Dy. That isn't given as a value, since the 4f electrons are frozen as a round shell, which leaves out their own gradient.", "By Löwdin's projections, Ni's d orbitals hold 8.88 electrons, and dxy + dx²−y² − (dxz + dyz)/2 − dz² is −0.10, with z along the axis of Vzz. These counts move charge from anions to cations, so they compare only between sites with like neighbours, and to about 0.03 electron. A positive imbalance makes Vzz more positive, but uneven p orbitals, which aren't counted, often outweigh it.", "At P, a coarser mesh of k-points may change the gradient by up to a quarter, or by 0.04 × 10²¹ V/m² where it is small."]}, "run_times": {"this_property": ["Our DFT code, r²SCAN single point with electric field gradients (14 atoms, 1,078 k-points): 17 s on 16 vCPUs (AMD EPYC).", "Our DFT code, r²SCAN single point with electric field gradients (14 atoms, 504 k-points): 29 s on 4 vCPUs (AMD EPYC).", "Our DFT code, r²SCAN single point (14 atoms, 504 k-points): 47 s on 4 vCPUs (AMD EPYC).", "Together these used 9.6 vCPU-minutes."]}}